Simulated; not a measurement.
{"formula": "ZnGaON", "space_group": "Pmc2_1", "property": "surface energy and band edges", "of": {"face": "(0 1 1)", "terminations": ["half a plane of O, with Ga at 0.74 Å beneath it as cut", "half a plane of O, with Zn at 0.55 Å and O at 0.75 Å beneath it as cut"]}, "method": {"name": "r²SCAN on a slab, with HSE06 for the band edges that are marked so", "program": "dft", "known_error": "We haven't tested such a face's values against measurement."}, "notes": ["The surface stress is rough: in our test on one face of a metal, it went from 0.8 to 1.9 N/m with the mesh and the thickness.", "The cut leaves half of one plane on each side, and a face that ends in a whole plane can have very different values.", "The cut breaks 8.2 Ga–O (1.93 Å), 4.1 Zn–N (1.98 Å) and 4.1 Zn–O (2.07 Å) bonds per nm², for the two new faces together.", "The slab's two sides differ, so its energy and stress are their means, and any pair of numbers is in the order of the terminations.", "The slab is bare and stoichiometric. A learned potential (PET-OMat) chose its cut and starting positions, from which r²SCAN relaxed it, with its middle held. A reconstruction may have been missed.", "The remaining notes are on the crystal's structure and ground state.", "The gap of an oxide of Zn, Cd, In or tetravalent Sn in r²SCAN is often half the real one."], "caution": "Some of these results are doubtful; see the notes after them.", "structure": {"cell": {"a": 3.203, "b": 5.593, "c": 5.199}, "sites": [["Zn", "2a", 0, 0.1532, 0], ["Ga", "2b", 0.5, 0.329, 0.4868], ["O", "2b", 0.5, 0.3481, 0.8582], ["N", "2a", 0, 0.1821, 0.3791]], "relaxed_in": "r²SCAN", "starting_structure": "a calculated one from the Open Quantum Materials Database", "slab": {"atoms": 80, "thickness_A": 19.0, "surface_cell": {"a": 6.41, "b": 7.64, "gamma": 90.0}}}, "values": {"mean_surface_energy_J_per_m2": 1.98, "ionisation_energy_eV": null, "electron_affinity_eV": null, "mean_tensile_surface_stress_averaged_over_directions_N_per_m": -1.1, "outer_atoms_move_out_from_slab_middle_A": [{"O": 0.06}, {"O": -0.02}]}, "ground_state": {"method": "r²SCAN", "program": "dft", "energy_above_hull_meV_per_atom": 42, "magnetic_order": "none"}, "notes_on_the_results": {"notes": ["Once relaxed, the slab seems to have an electric field inside, which tilts its levels from one face to the other. So its levels are unreliable, and aren't given as values.", "The slab has no gap, because its faces have states of their own or charge passes between them. Moments or a larger reconstruction could open a gap and lower the energy.", "Another cut of this face, which the learned potential puts about as low or lower, wasn't calculated to the end or failed a check.", "The remaining notes are on the crystal's structure and ground state.", "The crystal lies 42 meV per atom above another structure of this formula, one from our own calculations in space group P3m1."]}, "run_times": {"this_property": ["The learned potential PET-OMat, first guess at the structure, which DFT may not use (8 atoms): 15 s on 4 vCPUs (AMD EPYC).", "The learned potential PET-OMat, screening and relaxations of candidate slabs, 4 runs (at most 128 atoms): from 41 s (1 face) to 3.5 min (13 faces) on 16 vCPUs, summing to 6.0 min.", "r²SCAN relaxation in a fixed cell, 7 runs (cell with vacuum): from 12 s (24 atoms, 20 k-points, 4 steps) to 3.7 min (80 atoms, 30 k-points, 5 steps) on 16 vCPUs (Intel Xeon), summing to 7.0 min.", "r²SCAN single point, 10 runs: from 10 s (8 atoms, 147 k-points) to 64 s (32 atoms, 16 k-points, cell with vacuum) on 4 vCPUs (Intel Xeon), summing to 4.5 min.", "r²SCAN single point, 15 runs: from 23 s (48 atoms, 12 k-points, cell with vacuum) to 8.3 min (80 atoms, 72 k-points, cell with vacuum) on 16 vCPUs (Intel Xeon), summing to 34 min.", "r²SCAN single point with band energies, 2 runs (cell with vacuum): 38 s (32 atoms, 28 k-points, bands at 37 k-points) and 47 s (48 atoms, 16 k-points, bands at 22 k-points) on 16 vCPUs (Intel Xeon).", "r²SCAN single point with band energies (8 atoms, 108 k-points, bands at 1 k-point): 7 s on 4 vCPUs (Intel Xeon).", "HSE06 single point with band energies (8 atoms, 108 k-points, bands at 1 k-point): 12 s on 16 vCPUs (Intel Xeon).", "HSE06 single point, 3 runs (cell with vacuum): from 64 s (24 atoms, 12 k-points) to 4.2 min (48 atoms, 12 k-points) on 16 vCPUs (Intel Xeon), summing to 6.3 min.", "Together these used 15 vCPU-hours.", "These runs were for 6 cuts of its faces together."]}}